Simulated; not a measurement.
{"formula": "MnAl2Se2S2", "space_group": "C2", "property": "surface energy and band edges", "of": {"face": "(2 0 -1)", "terminations": ["S, with Al at 0.11 Å beneath it as cut", "MnAlSe2, with S at 1.85 Å beneath it as cut"]}, "method": {"name": "r²SCAN on a slab", "program": "dft"}, "notes": ["The cut breaks 2.4 Al–S (2.27 Å), 2.4 Al–Se (2.39 Å) and 2.4 Mn–S (2.43 Å) bonds per nm², for the two new faces together.", "The slab's two sides differ, so its energy and stress are their means, and any pair of numbers is in the order of the terminations.", "The slab is bare and stoichiometric. A learned potential (PET-OMat) chose its cut.", "The remaining notes are on the crystal's structure and ground state.", "r²SCAN can choose the wrong magnetic order, or give one to a crystal that really has none."], "caution": "Some of these results are doubtful; see the notes after them.", "values": {"mean_surface_energy_J_per_m2": null, "ionisation_energy_eV": null, "electron_affinity_eV": null}, "structure": {"cell": {"a": 7.838, "b": 10.487, "c": 5.538, "beta": 133.85}, "sites": [["Mn", "2a", 0, 0, 0], ["Al", "2a", 0, 0.5057, 0], ["Al", "2b", 0, 0.2635, 0.5], ["Se", "4c", 0.2343, 0.6416, 0.4818], ["S", "4c", 0.2249, 0.3796, 0.9786]], "relaxed_in": "r²SCAN", "starting_structure": "a calculated one from the Open Quantum Materials Database", "slab": {"atoms": 70, "thickness_A": 19.6, "surface_cell": {"a": 6.59, "b": 13.08, "gamma": 76.3}}}, "ground_state": {"method": "r²SCAN", "program": "dft", "energy_above_hull_meV_per_atom": 5, "magnetic_order": "antiferromagnetic"}, "notes_on_the_results": {"notes": ["As cut, the slab has an electric field inside, from a polar cut or from charge that passes between its sides, and it wasn't relaxed. Another termination of this face needn't have one. Such a field tilts a slab's levels, and makes its energy depend on its thickness. So its figures are unreliable, and none is given as a value.", "The remaining notes are on the crystal's structure and ground state.", "Without a U, the gap in r²SCAN of a compound with moments on an open d shell can be several times too narrow."], "on_the_method": {"known_error": "None applies, since it gives no value."}}, "run_times": {"this_property": ["The learned potential PET-OMat, first guess at the structure, which DFT may not use (14 atoms): 11 s on 4 vCPUs (AMD EPYC).", "The learned potential PET-OMat, screening and relaxations of candidate slabs, 6 runs (at most 96 atoms): from 89 s (1 face) to 4.8 min (14 faces) on 16 vCPUs (AMD EPYC), summing to 14 min.", "r²SCAN single point, 29 runs (spin-polarised): from 9 s (14 atoms, 40 k-points) to 9.8 min (70 atoms, 45 k-points, cell with vacuum) on 16 vCPUs (AMD EPYC), summing to 67 min.", "r²SCAN relaxation in a fixed cell, 4 runs (spin-polarised, cell with vacuum): from 99 s (84 atoms, 2 k-points, 6 steps) to 3.6 min (84 atoms, 4 k-points, 8 steps) on 16 vCPUs (AMD EPYC), summing to 9.8 min.", "r²SCAN single point with band energies, 2 runs (bands at 14 k-points, spin-polarised, cell with vacuum): 6.2 min (84 atoms, 9 k-points) and 8.7 min (126 atoms, 4 k-points) on 16 vCPUs (AMD EPYC).", "r²SCAN single point with band energies (14 atoms, 24 k-points, bands at 1 k-point, spin-polarised): 13 s on 4 vCPUs (AMD EPYC).", "HSE06 single point with band energies (14 atoms, 24 k-points, bands at 5 k-points, spin-polarised): 49 s on 16 vCPUs (AMD EPYC).", "HSE06 single point, 2 runs (spin-polarised, cell with vacuum): 5.5 min (56 atoms, 4 k-points) and 6.7 min (84 atoms, 2 k-points) on 16 vCPUs (AMD EPYC).", "Together these used 31 vCPU-hours.", "These runs were for 7 cuts of its faces together."]}}